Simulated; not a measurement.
{"material": "amorphous As₃₆Ge₂₈S₃₆", "nominal_atomic_percent": {"As": 36.0, "Ge": 28.0, "S": 36.0}, "how_its_cells_were_made": "A learned potential (a NEP) cooled 6 melts of about 100 atoms (starting temperature 1200 K) at 0.7 K/ps, under 0.3 GPa, and another, PET-MAD, annealed them. VASP, in r²SCAN+rVV10 without spin, then relaxed each glass's atoms and volume at 0 K. The melts were cooled under a load, which was chosen to bring six trial glasses near their measured densities. So fast a quench leaves more disorder than a real glass has, and the composition may really crystallise or unmix.", "cell": "Number 4 of 6. One cell's values scatter about the glass's.", "atoms_in_the_cell": {"As": 36, "Ge": 28, "S": 36}, "structure": {"method": "A learned potential's quench, last relaxed in r²SCAN+rVV10 by our DFT code.", "cubic_cell_side_angstrom": 13.641, "positions_angstrom": {"As": [[10.85, 7.15, 13.62], [3.28, 12.75, 6.63], [1.09, 3.49, 12.38], [9.19, 8.07, 11.97], [5.31, 0.72, 1.9], [11.04, 10.88, 6.96], [3.64, 8.48, 0.38], [13.09, 12.17, 7.48], [0.53, 6.89, 6.72], [5.67, 0.54, 4.34], [11.99, 2.22, 12.68], [12.83, 2.03, 2.33], [12.14, 3.95, 0.85], [7.74, 2.96, 10.32], [5.57, 9.53, 12.93], [1.74, 1.32, 13.45], [9.1, 0.91, 10.44], [3.42, 1.0, 5.07], [7.77, 10.37, 5.07], [8.5, 3.36, 0.15], [9.97, 3.98, 2.06], [8.12, 12.5, 6.36], [1.64, 2.35, 2.09], [1.04, 2.9, 9.95], [10.37, 12.65, 5.33], [12.81, 4.33, 9.11], [9.34, 12.0, 8.42], [9.7, 10.96, 3.6], [11.04, 1.76, 9.24], [0.8, 6.21, 9.12], [5.23, 0.02, 7.95], [2.71, 4.63, 9.26], [13.07, 0.48, 0.38], [5.95, 10.15, 8.82], [6.17, 12.07, 1.68], [10.44, 9.55, 13.52]], "Ge": [[2.97, 3.32, 6.71], [4.21, 6.07, 13.6], [0.72, 11.06, 3.04], [5.17, 12.12, 9.86], [10.95, 6.45, 5.35], [7.3, 7.87, 13.56], [3.29, 4.5, 11.81], [5.96, 11.69, 4.14], [9.69, 1.36, 12.88], [12.36, 6.86, 11.76], [0.08, 4.81, 5.43], [2.06, 8.46, 12.14], [5.29, 8.65, 10.61], [7.39, 6.96, 8.38], [2.7, 6.29, 3.23], [7.91, 3.4, 7.94], [8.57, 12.61, 2.12], [8.32, 10.08, 9.74], [7.36, 2.11, 1.87], [1.39, 11.6, 10.37], [7.09, 2.46, 5.12], [5.66, 1.72, 10.75], [13.53, 8.2, 2.27], [12.21, 13.28, 9.48], [1.95, 0.17, 3.18], [12.05, 10.09, 11.75], [9.44, 6.53, 2.66], [5.64, 5.79, 5.41]], "S": [[0.51, 13.58, 10.62], [0.55, 5.34, 3.33], [0.83, 10.6, 8.48], [11.55, 4.34, 5.25], [0.74, 2.85, 6.23], [8.86, 0.96, 3.13], [0.71, 10.43, 12.29], [5.46, 7.08, 7.29], [0.18, 12.9, 4.22], [3.49, 4.76, 1.58], [4.17, 11.07, 5.43], [8.01, 8.23, 2.05], [8.93, 5.36, 8.04], [5.96, 3.62, 6.74], [6.45, 5.81, 0.0], [6.27, 13.3, 11.46], [4.08, 1.55, 9.17], [11.61, 4.94, 10.96], [11.96, 7.39, 7.1], [6.81, 3.75, 3.32], [8.85, 8.56, 8.05], [12.21, 8.48, 10.23], [12.8, 10.43, 1.66], [9.49, 12.87, 0.09], [8.78, 6.41, 4.89], [2.55, 11.97, 2.03], [3.29, 5.28, 5.38], [11.33, 7.69, 3.47], [6.53, 6.74, 10.45], [8.92, 2.1, 6.41], [4.75, 2.81, 12.44], [0.82, 6.67, 12.62], [3.4, 11.88, 11.24], [1.01, 9.19, 4.14], [11.09, 11.91, 10.94], [3.07, 8.23, 10.17]]}}, "density": {"method": "The volume that VASP's r²SCAN+rVV10 gave after the learned potential's quench.", "known_error": "It was about 4% under the measured density in 32 chalcogenide glasses and films.", "g_per_cm3": 3.85}, "thermal_conductivity": {"method": "Calculated by the harmonic theory of Allen and Feldman, in r²SCAN+rVV10 without spin, by our plane-wave PAW DFT code. That relaxed the cell's atoms again at its volume, to 0.003 eV/Å, and found its force constants by perturbation theory, at 300 eV and Γ. They were interpolated to 4×4×4 wavevectors, with the long-ranged forces of the Born charges. A mode's diffusivity sums its couplings to the others by the heat flux, and we gave that sum's delta function a Gaussian's standard deviation of 0.56 meV, which is four spacings of the lower half of the modes. The modes have Bose–Einstein statistics, and the structure is frozen at every temperature. Anharmonicity, the long free paths of sound waves, any electrons' heat and a film's interfaces are left out.", "known_error": "It usually reads low, and it failed its check on changes. For about 35 chalcogenide glasses and films at room temperature, it gave a median of about 0.75 of the measured value, and 0.6 to 1.15 for eight in ten. Most bulk selenides read about 0.7, as did Ge₂Sb₂Te₅, the best-measured film, while one laboratory's films and two Te-rich glasses mostly read high. It followed the changes among bulk Ge–Ga–Se glasses, but among like tellurides it did worse than assuming none. Other temperatures are unchecked, and many such glasses soften or crystallise below 600 K.", "at_300_k_w_per_m_k": 0.198, "along_x_y_and_z_at_300_k_w_per_m_k": [0.222, 0.186, 0.186], "by_temperature_w_per_m_k": {"100 K": 0.169, "150 K": 0.185, "200 K": 0.192, "250 K": 0.196, "300 K": 0.198, "400 K": 0.201, "500 K": 0.202, "600 K": 0.202}}, "dielectric_response": {"method": "Perturbation theory in r²SCAN+rVV10 by our DFT code, on one shifted k-point, with the ions' part from the harmonic modes at Γ. One soft mode can dominate that part in a cell.", "known_error": "These weren't checked against measurements, and defect levels in a quenched cell's gap can inflate them. In 99 chalcogenide cells the electronic constant was a median 6% above that of a method in VASP, and the static one 9%. In this cell, the program warned that the k-points may be too few for this response.", "electronic_dielectric_constant": 10.1, "static_dielectric_constant": 15.8, "mean_born_charges_e": {"As": -0.08, "Ge": 2.41, "S": -1.79}}, "run_times": ["r²SCAN+rVV10 relaxation, perturbation theory with a field and Allen–Feldman sums in our DFT code (100 atoms): 690 s on 16 vCPUs (AMD EPYC)."]}